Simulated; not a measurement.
{"formula": "MnCuZnGa", "space_group": "F-43m", "property": "orbital make-up of the electronic states", "method": {"name": "r²SCAN, with Löwdin's projections of the states", "program": "our DFT code", "known_error": "In our tests on 61 crystals, our DFT code and VASP agreed within 0.05 eV on a centre and 1 point on a share nine times in ten, but another choice of orbitals often changes a share by 10 to 60% of itself, and typically moves a centre by 0.1 eV, or by 0.3 for an early metal's d and 0.7 for a metal's p."}, "notes": ["Our DFT code projects the states on free atoms' orbitals, made orthogonal by Löwdin's method, and our own script averages over energy, so counts and shares are approximate.", "A shell's centre is the mean energy of the middle 80% of its filled states, over all its element's atoms, and its marks are the means around their 10% and 90% points. Its count includes its share of the bonds, so a formally empty shell has one too.", "In our tests against measurement (in arXiv:1505.05245 and arXiv:2007.11150), r²SCAN put the d states of Zn and Cd 1.6 to 3.2 eV too high.", "Energies are from the Fermi level, and states are counted down to −12 eV, or −17 for Zn 3d, Ga 4s and Ga 4p. A shell may have gaps between its marks, so its centre is a mean and needn't be a level. Weight in a distant band can pull a mark far out, and the centre too.", "Densities of states are of both spins, and are converged to about 5%, except beside narrow peaks and in dips. Those at the Fermi level are averaged over about 0.1 eV, so beside a steep edge they take in its tail.", "The rest of the states lies in shells that aren't named, such as most elements' outer s, or in no orbital, as between the atoms. Most metals' empty p shells aren't projected on, so their neighbours' counts and shares take in part of that weight.", "The remaining notes are on the crystal's structure and ground state.", "r²SCAN can give a metal moments that are too large, or that the real one lacks, and can choose the wrong order."], "values": {"filled_shells": {"Mn 3d": {"electrons_per_atom": 5.7, "centre_eV": -3.22, "lower_mark_eV": -5.0, "upper_mark_eV": -1.2}, "Cu 3d": {"electrons_per_atom": 9.8, "centre_eV": -3.63, "lower_mark_eV": -4.7, "upper_mark_eV": -2.6}, "Zn 3d": {"electrons_per_atom": 10.0, "centre_eV": -7.98, "lower_mark_eV": -8.2, "upper_mark_eV": -7.5}, "Ga 4s": {"electrons_per_atom": 1.4, "centre_eV": -7.51, "lower_mark_eV": -10.0, "upper_mark_eV": -2.6}, "Ga 4p": {"electrons_per_atom": 3.2, "centre_eV": -3.88, "lower_mark_eV": -7.7, "upper_mark_eV": -0.9}}, "states_at_the_fermi_level_per_eV_per_atom": 0.39, "mean_states_per_eV_per_atom_in_ranges_from_the_fermi_level": {"−1.5 to 0 eV": 0.35, "−0.3 to 0 eV": 0.36, "0 to 0.3 eV": 0.29, "0 to 1.5 eV": 0.49}, "shares_at_the_fermi_level_percent": {"Mn 3d": 46, "Ga 4p": 20, "Cu 3d": 7, "Ga 4s": 3, "Zn 3d": 1, "the rest": 23}, "states_at_the_fermi_level_per_eV_per_atom_of_its_element": {"Mn 3d": 0.72, "Cu 3d": 0.11, "Zn 3d": 0.012, "Ga 4s": 0.046, "Ga 4p": 0.32}}, "structure": {"cell": {"a": 6.002}, "sites": [["Mn", "4a", 0, 0, 0], ["Cu", "4b", 0.5, 0.5, 0.5], ["Zn", "4c", 0.25, 0.25, 0.25], ["Ga", "4d", 0.75, 0.75, 0.75]], "relaxed_in": "r²SCAN", "starting_structure": "a calculated one from the Open Quantum Materials Database"}, "ground_state": {"method": "r²SCAN", "program": "our DFT code", "energy_above_hull_meV_per_atom": 82, "magnetic_order": "ferromagnetic"}, "notes_on_the_results": {"notes": ["Within 1.5 eV of the Fermi level the density of states, per eV and atom and averaged over about 0.1 eV, is highest (0.85) at +0.90 eV. Within 1.5 eV of the Fermi level it is lowest (0.25) at +0.20 eV."]}, "run_times": {"this_property": ["Our DFT code, r²SCAN single point with density of states (4 atoms, 10×10×10 k-mesh, 19×19×19 k-mesh for the density of states, spin-polarised): 75 s on 4 vCPUs (Intel Xeon)."]}}